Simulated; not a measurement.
{"formula": "Pb2(SeO4)F2", "space_group": "C2/c", "property": "band gap", "method": {"name": "HSE06, without phonons or spin–orbit coupling, but for the values that name the coupling", "program": "dft", "known_error": "In our tests on ten halides of Tl or Pb, HSE06 without spin–orbit coupling missed the measured gap by 0.3 eV on average, either way."}, "notes": ["HSE06's band edges were sought on its k-mesh, at points where the ground state's bands lie at or near their edges, and where its own levels pointed to a narrower gap. So a place that symmetry doesn't fix is usually taken from those bands, and is only rough.", "The change that spin–orbit coupling makes to the gap is from HSE06 made self-consistent with it.", "In our tests on five halides of Tl or Pb, HSE06's gap with the coupling was 0.4 to 1.0 eV narrower than the measured one.", "Coordinates of k are in the reciprocal axes of the conventional cell."], "structure": {"cell": {"a": 14.172, "b": 4.613, "c": 8.825, "beta": 108.74}, "sites": [["Pb", "8f", 0.1606, 0.0108, 0.0781], ["Se", "4e", 0, 0.4592, 0.25], ["O", "8f", 0.0072, 0.2448, 0.4043], ["O", "8f", 0.1016, 0.3431, 0.7922], ["F", "8f", 0.2472, 0.4508, 0.6198]], "relaxed_in": "r²SCAN", "starting_structure": "a calculated one from the Open Quantum Materials Database"}, "values": {"band_gap_eV": 4.66, "gap_type": "indirect", "valence_top_at": "zone-boundary point k = (0.5, 0.5, 0)", "conduction_bottom_at": "zone-boundary point k = (1, 0, 0)", "least_direct_gap_eV": 4.86, "least_direct_gap_at": "near k = (1, 0.44, 0)", "band_gap_with_spin_orbit_eV": 4.41, "least_direct_gap_with_spin_orbit_eV": 4.57}, "ground_state": {"method": "r²SCAN", "program": "dft", "energy_above_hull_meV_per_atom": 0, "band_gap_eV": 3.72, "band_gap_with_spin_orbit_eV": 3.5, "magnetic_order": "none"}, "run_times": {"this_property": ["HSE06 single point with band energies, 2 runs (18 atoms): 20 s (16 k-points, bands at 2 k-points) and 36 s (30 k-points, bands at 5 k-points) on 16 vCPUs (AMD EPYC).", "HSE06+SOC single point with band energies (18 atoms, 16 k-points, bands at 2 k-points): 2.6 min on 16 vCPUs (AMD EPYC).", "Together these used 57 vCPU-minutes."]}}